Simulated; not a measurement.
{"formula": "RbNbH2Cl8", "space_group": "P-1", "property": "spin–orbit splittings at the band edges", "method": {"name": "r²SCAN with spin–orbit coupling", "program": "dft", "known_error": "In our tests on 11 semiconductors with no atom heavier than tellurium, r²SCAN's split-off energies were typically 5% under the measured ones (in Carrier and Wei, arXiv:cond-mat/0403409), while its gaps are usually too narrow, and its spin splittings have had only one test against measurement (Sakano et al., arXiv:1205.3005)."}, "notes": ["The bands, and so the gap, were made self-consistent with spin–orbit coupling, with no atom moved.", "The crystal has an inversion, which with time reversal keeps every level twofold, so no band's spins are split.", "Coordinates of k are in the reciprocal axes of the conventional cell.", "The remaining notes are on the crystal's structure and ground state.", "The gap of a halide in r²SCAN+rVV10 is typically 25 to 35% too narrow, by our tests."], "caution": "The crystal's structure or ground state is in some doubt; see the notes after the results.", "structure": {"cell": {"a": 6.168, "b": 6.567, "c": 8.088, "alpha": 75.25, "beta": 77.8, "gamma": 85.82}, "sites": [["Rb", "1a", 0, 0, 0], ["Nb", "1g", 0, 0.5, 0.5], ["H", "2i", 0.43, 0.2905, 0.1891], ["Cl", "2i", 0.0569, 0.5261, 0.7748], ["Cl", "2i", 0.1799, 0.8231, 0.3684], ["Cl", "2i", 0.3427, 0.314, 0.4582], ["Cl", "2i", 0.4863, 0.2331, 0.0423]], "relaxed_in": "r²SCAN+rVV10", "starting_structure": "a calculated one from the Alexandria database"}, "values": {"r²SCAN_gap_without_the_coupling_eV": 2.57, "r²SCAN_gap_with_the_coupling_eV": 2.56, "valence_top_at": "near k = (0.17, 0.06, 0.47)", "conduction_bottom_at": "zone-boundary point k = (0.5, 0.5, 0.5)", "valence_spin_splitting_meV": 0, "valence_spin_splitting_coefficient_α_eV_Å": 0, "conduction_spin_splitting_meV": 0, "conduction_spin_splitting_coefficient_α_eV_Å": 0}, "ground_state": {"method": "r²SCAN+rVV10", "program": "dft", "energy_above_hull_meV_per_atom": 27, "magnetic_order": "none"}, "notes_on_the_results": {"notes": ["Without the coupling, neither edge is a threefold level that lies clear of the other bands, so no split-off energy is given.", "The remaining notes are on the crystal's structure and ground state.", "The crystal's strongest bonds, judged by their lengths, formed layers before its relaxation, and now form a three-dimensional network."]}, "run_times": {"this_property": ["r²SCAN single point (12 atoms, 32 k-points): 5 s on 4 vCPUs (AMD EPYC).", "r²SCAN single point (12 atoms, 120 k-points): 15 s on 16 vCPUs (Intel Xeon).", "r²SCAN single point with band energies, 3 runs (12 atoms, 32 k-points): from 5 s (bands at 75 k-points) to 11 s (bands at 106 k-points) on 16 vCPUs (AMD EPYC), summing to 23 s.", "r²SCAN+SOC single point with band energies (12 atoms, 32 k-points, with a search for the band edges over many further k-points): 9 s on 16 vCPUs (AMD EPYC).", "Together these used 13 vCPU-minutes."]}}